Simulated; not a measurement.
{"formula": "MnC2O4·2H2O", "space_group": "C2/c", "property": "effective masses", "method": {"name": "r²SCAN+U+rVV10 without spin–orbit coupling or phonons, as the bare bands' conductivity masses, averaged over each edge's carriers at 300 K", "program": "The DFT code and BoltzTraP2 26.3.1"}, "notes": ["A carrier's mass is the harmonic mean over directions.", "The distance to the next band is the least at one k-point, among the states within 0.1 eV of the edge.", "The masses are averaged over magnetic domains.", "The moments are held in their order, which a real crystal may have lost at 300 K. Another order, even of nearly the same energy, can halve or double a heavy mass.", "These masses can depend strongly on the U, and with the same U two codes differed by a quarter in one of our tests. Real carriers in such a crystal may hop as small polarons, which are left out.", "The remaining notes are on the crystal's structure and ground state.", "In our tests on oxides of divalent Mn or Ni, the gap in r²SCAN with a U was mostly too narrow, by up to 1.8 eV.", "r²SCAN+U+rVV10 can choose the wrong magnetic order, or give one to a crystal that really has none."], "caution": "Some of these results are doubtful; see the notes after them.", "values": {"electron_mass_mₑ": 3.2, "electron_masses_by_direction_mₑ": {"at 4° from [101]": 2.6, "along b": 3.1, "at 7° from [10−1]": 4.5}, "electron_density_of_states_mass_mₑ": 2.9, "effective_density_of_conduction_states_at_300_K_per_cm3": 1.3e+20, "distance_to_the_next_conduction_band_of_its_spin_eV": 0.07, "hole_mass_mₑ": 18, "hole_masses_by_direction_mₑ": {"at 3° from a": 11, "along b": 22, "at 3° from the normal to the ab plane": 34}, "hole_density_of_states_mass_mₑ": 13, "effective_density_of_valence_states_at_300_K_per_cm3": 1.2e+21, "distance_to_the_next_valence_band_of_its_spin_eV": 0.0}, "structure": {"cell": {"a": 11.062, "b": 5.664, "c": 9.366, "beta": 124.23}, "sites": [["Mn", "4e", 0, 0.0549, 0.25], ["H", "8f", 0.1774, 0.1636, 0.1474], ["H", "8f", 0.2236, 0.3822, 0.6508], ["C", "8f", 0.0513, 0.444, 0.8503], ["O", "8f", 0.0884, 0.3589, 0.4245], ["O", "8f", 0.0892, 0.2464, 0.9229], ["O", "8f", 0.1929, 0.0577, 0.2388]], "relaxed_in": "r²SCAN+U+rVV10 (U = 1.7 eV on Mn)", "starting_structure": "a measured one from the Crystallography Open Database"}, "ground_state": {"method": "r²SCAN+U+rVV10", "program": "dft", "energy_above_hull_meV_per_atom": 49, "magnetic_order": "antiferromagnetic"}, "notes_on_the_results": {"notes": ["The magnetic cell is twice as large as the crystal's primitive cell. That folds the bands, so the next band can be the same one, brought from another wavevector.", "The remaining notes are on the crystal's structure and ground state.", "Its volume ends 7% smaller than in the measured structure from which it began. The calculation leaves out thermal and zero-point expansion."], "on_the_method": {"known_error": "We have no test on magnets or on bands as narrow as its electrons' and holes', whose masses depend strongly on the functional and the U, and whose real carriers often hop as small polarons."}}, "run_times": {"this_property": ["r²SCAN+U+rVV10 single point with band energies, 6 runs (52 atoms, 96 k-points, spin-polarised): from 34 s (bands at 1 k-point) to 3.0 min (bands at 302 k-points) on 16 vCPUs (AMD EPYC), summing to 11 min.", "BoltzTraP2, band interpolation and Boltzmann transport (52 atoms, 16 bands, 380 irreducible k-points): 8 s on 4 vCPUs (Intel Xeon).", "Together these used 2.9 vCPU-hours."]}}